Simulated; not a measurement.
{"formula": "LaYbO3", "space_group": "Pnma", "property": "electric field gradients and quadrupole couplings", "method": {"name": "r²SCAN", "program": "dft", "known_error": "In our tests on 74 crystals, none a known magnet or with a U, 83 quadrupole couplings lay typically 10% from the measured ones, but small ones can be far off, and in four salts with nearly degenerate d orbitals Fe's Mössbauer splittings were mostly 1.6 to 3 times too large."}, "notes": ["The gradients are for atoms at rest. Vzz is the tensor's principal value of largest size. A coupling is the size of eQVzz/h, for the isotope's tabulated quadrupole moment Q (Stone, IAEA, INDC(NDS)-0833, 2021). A site's number counts its element's sites in the structure's order.", "Spin–orbit coupling is left out, which can move the gradients at and beside Yb. In our tests it moved some heavy elements' by next to nothing, and Bi's in Bi₂Se₃ by over half.", "The gradients are those of the magnetic state, whose order, uneven filling of the orbitals or slight distortion can give a site a gradient or an asymmetry that the structure's symmetry forbids. Where it makes a site's atoms differ, the largest is given. An NQR line leaves out the hyperfine field of that order, which would split it.", "The remaining notes are on the crystal's structure and ground state.", "r²SCAN binds trivalent Yb too weakly, by about 0.6 eV for each Yb atom beyond its usual error, and divalent YbCl₂ by 0.4, in our tests against measurement. It also puts Yb's filled 4f levels too high, which narrows the gap of a compound of divalent Yb or closes it.", "Beside the open 4f shell of trivalent Ce, Eu or Yb, the gap in r²SCAN usually opens at the 4f levels, and was 4 to 8 times too narrow in our tests on five oxides.", "With spin–orbit coupling a gap in r²SCAN is usually too narrow, so it needn't be nearer the real one than the gap without.", "r²SCAN can choose the wrong magnetic order, or give one to a crystal that really has none."], "caution": "Some of these results are doubtful; see the notes after them.", "values": {"sites": {"La": {"Vzz_1e21_V_per_m2": -15.3, "asymmetry": 0.57, "Vzz_axis": "at 66° to its shortest bond (to O)", "isotope": "139La", "quadrupole_coupling_size_MHz": 76.1, "highest_NQR_line_MHz": 15.8}, "Yb": {"Vzz_1e21_V_per_m2": null}, "O1": {"Vzz_1e21_V_per_m2": 0.61, "asymmetry": 0.97, "isotope": "17O", "quadrupole_coupling_size_MHz": 0.378, "highest_NQR_line_MHz": 0.101}, "O2": {"Vzz_1e21_V_per_m2": 2.01, "asymmetry": 0.43, "isotope": "17O", "quadrupole_coupling_size_MHz": 1.25, "highest_NQR_line_MHz": 0.361}}}, "structure": {"cell": {"a": 6.015, "b": 8.406, "c": 5.835}, "sites": [["La", "4c", 0.0491, 0.25, 0.4845], ["Yb", "4a", 0, 0, 0], ["O", "4c", 0.4452, 0.25, 0.6225], ["O", "8d", 0.1975, 0.5658, 0.6966]], "relaxed_in": "r²SCAN", "starting_structure": "a calculated one from the Materials Project"}, "ground_state": {"method": "r²SCAN", "program": "dft", "energy_above_hull_meV_per_atom": 0, "magnetic_order": "ferromagnetic", "kind_of_order_is_decided_in_this_method": false}, "notes_on_the_results": {"notes": ["In 10²¹ V/m², Vzz comes out as +4.72 (asymmetry 0.51) at Yb. That isn't given as a value, since the f shell may be partly filled, and this calculation can't be relied on for which of its orbitals are filled.", "Where the asymmetry is near 1, Vzz's sign and axis say little.", "The remaining notes are on the crystal's structure and ground state.", "The crystal's relaxation began in space group Pna2_1 with 20 atoms in the primitive cell, and ended within 0.03 Å of the higher symmetry of space group Pnma.", "The magnetic order is undecided, since the lowest states are too close to rank with confidence.", "The gap depends on the order: in r²SCAN and on the same k-points, another state, with opposed spins and no net moment, has a gap that is 0.10 eV wider."]}, "run_times": {"this_property": ["r²SCAN single point with electric field gradients (20 atoms, 144 k-points, spin-polarised): 2.3 min on 16 vCPUs (AMD EPYC)."]}}